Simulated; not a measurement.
{"formula": "Sr2MgSbO6", "space_group": "Fm-3m", "property": "magnetic ordering temperature, exchange couplings and magnons", "method": {"name": "r²SCAN linear response, with a classical Monte Carlo", "program": "The DFT code and UppASD 6.0.2"}, "notes": ["These values belong to the calculated collinear order, which may well not be the real one, and another order would have others.", "The spins are turned slightly, with all the electrons free to relax, and the energy is mapped on E = −Σ J e·e over pairs of unit vectors, so a positive J favours parallel spins.", "The Curie–Weiss temperature is much rougher than an ordering temperature, and can have the wrong sign where couplings compete.", "A coupling's neighbours are the number of such pairs that an atom of its first site has, on average.", "The values leave out spin–orbit coupling.", "The remaining notes are on the crystal's structure and ground state.", "r²SCAN can give a metal moments that are too large, or that the real one lacks, and can choose the wrong order."], "caution": "Some of these results are doubtful; see the notes after them.", "structure": {"cell": {"a": 7.991}, "sites": [["Sr", "8c", 0.25, 0.25, 0.25], ["Mg", "4a", 0, 0, 0], ["Sb", "4b", 0.5, 0.5, 0.5], ["O", "24e", 0.2545, 0, 0]], "relaxed_in": "r²SCAN", "starting_structure": "a calculated one from the Open Quantum Materials Database"}, "values": {"curie_temperature_K": 109, "mean_field_temperature_K": 170, "curie_weiss_temperature_K": 170, "model_keeps_the_order": true, "magnon_bandwidth_meV": 766, "mean_spins_with_what_they_induce_μB": {"O": 0.16}, "chief_couplings": [{"pair": "O–O", "distance_Å": 2.77, "neighbours": 4, "J_meV": 4.4}, {"pair": "O–O", "distance_Å": 2.88, "neighbours": 4, "J_meV": 3.6}, {"pair": "O–O", "distance_Å": 3.92, "neighbours": 1, "J_meV": 10.4}, {"pair": "O–O", "distance_Å": 4.0, "neighbours": 4, "J_meV": 1.8}, {"pair": "O–O", "distance_Å": 4.07, "neighbours": 1, "J_meV": 1.2}, {"pair": "O–O", "distance_Å": 4.89, "neighbours": 16, "J_meV": -1.0}, {"pair": "O–O", "distance_Å": 5.65, "neighbours": 8, "J_meV": 1.5}, {"pair": "O–O", "distance_Å": 5.65, "neighbours": 4, "J_meV": 0.3}]}, "ground_state": {"method": "r²SCAN", "program": "dft", "energy_above_hull_meV_per_atom": 38, "magnetic_order": "ferromagnetic", "kind_of_order_is_decided_in_this_method": false}, "notes_on_the_results": {"notes": ["No d or f shell in it has a moment of over 0.25 μB, so the model takes the atoms with the largest moments for its spins. Such moments needn't act as rigid spins, so its temperatures may be far off.", "An oxide or a halide without a gap is often a false metal, whose couplings can be far from the real crystal's.", "In this calculation it is a metal.", "All of one atom's couplings add up to: O +43.9 meV. The model fades them out between 12 and 24 Å, and each sum is of the faded ones, though the chief couplings are given whole.", "In the model this order is stable against every small turn, so no spiral, canting or other order lies lower.", "Moments this small change their size as they turn, which the model leaves out, so the temperatures may be wrong by a factor of two or more. Couplings that oppose this order cancel 41% of those that favour it. The Monte Carlo's figure is sensitive to errors in that share.", "The magnons are from linear spin-wave theory without anisotropy, and the stiffness D of ħω = Dq² is 370 meV Å². That is an exchange stiffness A of 1.1 pJ/m. But the long waves depend too much on distant couplings for that to be given as a value. The higher magnons would be broadened by the electrons' spin flips. The model holds these small moments at a fixed size, so its magnons may be far off.", "The response is on a k-mesh of 729 points, with a smearing of 0.1 eV.", "A metal's distant couplings converge slowly. In our test on 142 metals of up to 16 atoms, by the force theorem, a k-mesh 1.5 times as fine, with the couplings faded out by 36 Å, changed the mean-field temperature by a median 1%. It changed those stiffnesses and magnon speeds that we would give as values by a median 3%, and one in ten by over 14%, and it reversed the order's stability against small turns in 9 of the metals.", "The remaining notes are on the crystal's structure and ground state.", "The magnetic order is undecided, since the lowest states are too close to rank with confidence.", "The crystal's carriers and moments are those of holes in its anions' p bands. A functional without exact exchange spreads such holes too far, and so can a hybrid on the same symmetric structure. A real crystal would probably trap them, on single anions or in bonds between two, and not be a magnetic metal."]}, "run_times": {"this_property": ["r²SCAN single point (10 atoms, 5×5×5 k-mesh, spin-polarised, light settings): 7 s on 4 vCPUs (AMD EPYC).", "r²SCAN single point with exchange couplings (10 atoms, 9×9×9 k-mesh, spin-polarised): 12 min on 4 vCPUs (Intel Xeon).", "UppASD, classical Heisenberg Monte Carlo temperature scan with the model's ground state and spin waves (6 spins and 8,100 couplings per cell, supercells of some thousands of spins): 7.3 min on 4 vCPUs (AMD EPYC).", "Together these used 76 vCPU-minutes."]}}